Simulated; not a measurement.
{"material": "amorphous Ge₃₂Te₃₅S₃₃", "nominal_atomic_percent": {"Ge": 32.0, "S": 33.0, "Te": 35.0}, "how_its_cells_were_made": "A learned potential (a NEP) cooled 6 melts of about 100 atoms (starting temperature 1200 K) at 0.7 K/ps, under 0.3 GPa, and another, PET-MAD, annealed them. VASP, in r²SCAN+rVV10 without spin, then relaxed each glass's atoms and volume at 0 K. The melts were cooled under a load, which was chosen to bring six trial glasses near their measured densities. So fast a quench leaves more disorder than a real glass has, and the composition may really crystallise or unmix.", "cell": "Number 5 of 6. One cell's values scatter about the glass's.", "atoms_in_the_cell": {"Ge": 32, "S": 33, "Te": 35}, "structure": {"method": "A learned potential's quench, last relaxed in r²SCAN+rVV10 by our DFT code.", "cubic_cell_side_angstrom": 14.399, "positions_angstrom": {"Ge": [[5.37, 13.17, 12.65], [0.81, 0.86, 9.82], [4.3, 14.35, 6.27], [1.0, 10.17, 9.89], [8.71, 5.47, 12.24], [7.42, 2.79, 10.63], [11.94, 5.79, 6.96], [1.93, 7.84, 2.75], [6.95, 10.33, 11.71], [10.42, 2.7, 5.64], [8.31, 7.88, 6.59], [1.01, 6.55, 8.5], [11.84, 5.3, 14.0], [11.0, 9.07, 4.65], [4.06, 12.54, 4.67], [0.08, 2.86, 0.63], [11.01, 2.65, 1.83], [5.55, 6.95, 1.27], [6.43, 8.2, 9.63], [7.5, 12.62, 5.37], [12.64, 12.63, 10.31], [13.9, 2.43, 6.92], [5.66, 10.33, 0.62], [2.65, 13.6, 10.25], [1.64, 2.08, 4.25], [6.22, 12.56, 1.66], [6.22, 6.33, 4.09], [14.38, 13.41, 2.7], [3.75, 7.74, 13.94], [9.83, 2.36, 12.99], [7.88, 0.82, 7.56], [5.4, 5.52, 11.61]], "S": [[4.41, 13.51, 2.71], [6.01, 8.3, 3.03], [10.75, 4.85, 1.48], [6.38, 8.71, 7.45], [5.69, 6.11, 9.47], [8.41, 3.87, 13.74], [1.0, 14.32, 4.52], [5.06, 9.33, 10.99], [10.27, 1.08, 0.35], [5.54, 3.3, 11.73], [13.02, 0.45, 10.19], [5.73, 11.23, 5.36], [6.57, 0.39, 5.68], [3.82, 0.21, 11.87], [2.1, 11.64, 11.21], [11.16, 4.77, 5.14], [8.74, 1.17, 11.45], [8.8, 9.58, 5.28], [1.09, 1.01, 7.63], [13.13, 2.4, 2.44], [3.44, 5.87, 12.55], [3.1, 6.39, 1.49], [8.75, 4.55, 10.19], [8.89, 2.79, 7.28], [6.92, 6.68, 12.76], [7.68, 10.12, 13.78], [8.35, 9.12, 10.41], [6.37, 1.58, 9.03], [6.43, 5.08, 2.24], [8.01, 6.01, 5.39], [6.78, 12.46, 11.03], [4.31, 11.42, 13.5], [0.33, 3.63, 5.25]], "Te": [[13.61, 6.61, 10.39], [8.51, 12.41, 3.01], [8.91, 12.8, 7.61], [10.16, 8.89, 2.14], [2.36, 3.0, 1.99], [0.05, 10.72, 3.35], [4.04, 5.7, 5.38], [12.12, 3.34, 12.31], [9.1, 2.18, 3.51], [4.22, 12.76, 8.35], [10.3, 7.39, 8.25], [2.92, 8.25, 5.17], [12.66, 3.95, 8.68], [11.07, 11.18, 13.44], [14.09, 0.41, 13.5], [10.59, 7.2, 12.74], [13.74, 11.38, 8.3], [10.16, 12.52, 10.77], [12.1, 0.81, 6.08], [2.52, 4.37, 8.72], [1.92, 11.27, 5.56], [11.72, 13.34, 2.63], [12.56, 9.48, 0.97], [1.6, 13.69, 0.7], [2.66, 8.57, 8.7], [14.04, 7.22, 6.24], [3.83, 2.39, 5.63], [6.62, 0.13, 0.02], [1.49, 3.16, 10.94], [1.97, 10.03, 1.36], [0.15, 8.77, 11.9], [11.85, 11.74, 4.88], [13.63, 11.92, 12.73], [14.06, 6.48, 3.01], [14.34, 5.75, 0.2]]}}, "density": {"method": "The volume that VASP's r²SCAN+rVV10 gave after the learned potential's quench.", "known_error": "It was about 4% under the measured density in 32 chalcogenide glasses and films.", "g_per_cm3": 4.37}, "thermal_conductivity": {"method": "Calculated by the harmonic theory of Allen and Feldman, in r²SCAN+rVV10 without spin, by our plane-wave PAW DFT code. That relaxed the cell's atoms again at its volume, to 0.003 eV/Å, and found its force constants by perturbation theory, at 300 eV and Γ. They were interpolated to 4×4×4 wavevectors. The long-ranged forces of the Born charges are left out in this cell, and the levels there are smeared by 0.05 eV. A mode's diffusivity sums its couplings to the others by the heat flux, and we gave that sum's delta function a Gaussian's standard deviation of 0.44 meV, which is four spacings of the lower half of the modes. The modes have Bose–Einstein statistics, and the structure is frozen at every temperature. Anharmonicity, the long free paths of sound waves, any electrons' heat and a film's interfaces are left out.", "known_error": "It usually reads low, and it failed its check on changes. For about 35 chalcogenide glasses and films at room temperature, it gave a median of about 0.75 of the measured value, and 0.6 to 1.15 for eight in ten. Most bulk selenides read about 0.7, as did Ge₂Sb₂Te₅, the best-measured film, while one laboratory's films and two Te-rich glasses mostly read high. It followed the changes among bulk Ge–Ga–Se glasses, but among like tellurides it did worse than assuming none. Other temperatures are unchecked, and many such glasses soften or crystallise below 600 K.", "at_300_k_w_per_m_k": 0.151, "along_x_y_and_z_at_300_k_w_per_m_k": [0.13, 0.142, 0.18], "by_temperature_w_per_m_k": {"100 K": 0.134, "150 K": 0.143, "200 K": 0.147, "250 K": 0.15, "300 K": 0.151, "400 K": 0.152, "500 K": 0.153, "600 K": 0.153}, "notes_on_the_results": {"cautions": ["Its response to a field was very uneven, or off by over 10% by the program's estimate, so it was run again without the field."]}}, "run_times": ["r²SCAN+rVV10 relaxation, perturbation theory with a field and Allen–Feldman sums in our DFT code (100 atoms): 905 s on 16 vCPUs (AMD EPYC).", "r²SCAN+rVV10 relaxation, perturbation theory and Allen–Feldman sums in our DFT code (100 atoms): 786 s on 16 vCPUs (AMD EPYC)."]}